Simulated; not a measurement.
{"film": "amorphous InGaZnO₄", "defect": "one added H", "method": "Plane-wave PAW DFT in VASP 6.6.1, with the potentials In_d, Ga_d_GW, Zn, O and H, at 450 eV, in a periodic amorphous cell of about 72 metal atoms, made self-consistent at the one k-point (¼, ¼, ¼). Each run begins with a rough one in PBEsol, which in a charged cell gives a BRMIX warning, as it starts from neutral atoms. Every run is a single point at a structure that r²SCAN relaxed in our DFT code, in a cell that a learned potential had quenched. A defect's structure is a minimum from a search about one site. It needn't be the lowest there, nor its charge the stable one. The cell has one defect for about 100 O, and a uniform background cancels any charge. Its O are matched to the perfect film's by the least movement, which also names any vacant site, and a distance from the defect is from the nearest of that site and its H. r²SCAN and LAK are meta-GGAs, and HSE06 is a screened hybrid. A shift is a core electron's binding energy, as XPS sees it, less its element's mean in the perfect cell. An initial-state shift has no hole, and is that of the depth of r²SCAN's 1s level, for the metals too. A shift with the hole comes from the cost in total energy of taking an electron from one atom's O 1s, In 3d, Ga 2p or Zn 2p shell and out of the cell, while the valence electrons relax, without spin, and the atoms and the other core electrons are held. That cost less the 1s level's depth is set against its mean over eight O, or two atoms of that metal, drawn at random from the perfect cell, and the difference is added to the initial-state shift. A defect's cell is aligned with the perfect one on the levels of the half of the atoms that lie furthest from the defect. The atoms described are any hydroxyl's O, the nearest metal to any H on metal and, where electrons are trapped, the nearby metal or pair of metals whose spheres gain most s electrons in r²SCAN. Beside an H, those must also match the metals that hold the electrons in our DFT code. If that leaves no O or no metal, the most changed one is added, which is that within 4 Å whose 1s level the defect moves most, up or down. In, Ga and Zn count as bonded to O within 2.65, 2.35 and 2.5 Å, and to H within 2.45, 2.2 and 2.25, and H to O within 1.3.", "film's_making": "The film is modelled by 8 cubic, periodic and stoichiometric cells of 168 atoms, with no surface and no hydrogen of their own. A learned potential cooled each from a melt, at 10 K/ps from 1,900 to 700 K, at no pressure. r²SCAN relaxed the cells to zero pressure, though a cube keeps a shear stress of about 1 GPa, and aged them: it put a vacancy (neutral, and +2) or a proton at each O, or a hydride beside each metal atom, relaxed, undid that and relaxed again, and kept any form that was over 0.04 eV lower with no O–O or metal–metal bond. A wider search can still find lower ones. A sputtered or ALD film isn't made so, and its structure may differ.", "known_errors": "An initial-state shift can have the wrong sign beside a defect: in our first 450 or so defects, r²SCAN's hole added 0.4 to 1.0 eV at a hydroxyl, and took 0.3 to 1.0 eV from a metal with trapped electrons, 0.2 ± 0.1 from a hydride's metal and 0.1 ± 0.2 from an O beside a vacancy. Beside a charged defect that was alone, with no free carriers, the shifts would be roughly 0.2 eV higher for each positive charge and lower for each negative one, which can be 100% of them, and that isn't added. The few drawn atoms leave the zero of the shifts with a hole unsure by about 0.04 eV, or 8% of a shift of 0.5 eV. In five defects' cells, a cutoff of 600 eV or four k-points moved r²SCAN's shifts by at most 0.01 eV, or 2% of their mean size. Between gases, such shifts were within about 5% of those of PySCF with all electrons, though each metal had only two or three gases. No larger cell was tried, and no second code has repeated a film.", "lab_check": "Against hydroxyls' measured O 1s shifts in eight crystalline hydroxides and oxyhydroxides, r²SCAN's were 14% (0.16 eV) off on average, mostly too small, which passes our bar of 25%. LAK's and HSE06's were 12% off. In amorphous InGaZnO₄, ZnGa₂O₄ and ZnAl₂O₄, seven separations of O 1s from a metal's line, less the same in that metal's own oxide, were 92% (0.23 eV) off in r²SCAN, which misses that bar, though the sources themselves scatter by 0.1 to 0.3 eV. The shifts of metal–metal bonds in GaSe and InSe had the right sign and were 33% too small, but are too few for a test. No shift at a vacancy or a hydride was checked.", "series": "XPS shifts: added H atoms in amorphous InGaZnO₄", "cell": {"name": "cell 8, site 160", "atoms_with_no_defect": "In24 Ga24 Zn24 O96", "side_Å": 12.92, "film's_density_g/cm³": 5.84}, "charge": "+1", "hydrogen_is": "a hydroxyl", "atoms_within_4_Å_of_the_defect_or_described_below,_by_their_numbers_in_this_cell,_xyz_in_Å": "H 168: 0.00 0.00 0.00; O 103: 0.06 0.77 0.60; O 135: 0.02 -1.27 -1.39; Zn 53: 1.64 0.34 1.77; Zn 52: 0.04 2.36 -0.74; Zn 58: 1.56 -1.95 -0.38; O 160: 1.08 -1.60 1.64; In 15: -2.30 0.93 0.97; Ga 25: 0.25 -0.25 -2.91; O 95: 0.05 1.53 -2.53; Zn 50: -0.67 -1.46 2.53; O 159: -2.33 -0.95 1.81; O 154: -1.74 2.58 -0.17; O 153: -3.29 -0.05 -0.73; O 149: 3.20 1.16 0.80; Ga 36: -0.81 -2.89 -1.98; Zn 49: -2.82 0.44 -2.48; O 130: -0.32 -3.82 -0.47; O 165: 3.47 -1.71 -0.28; O 73: 1.60 3.39 -1.30; O 138: -1.49 -0.27 -3.70", "about_this_form": ["A wider search in r²SCAN has since found a lower form at this site and charge."], "atoms": [{"line": "O 1s of atom 103", "is": "a hydroxyl's O", "neighbours_(and_how_many_O_each_metal_has)": "Zn at 2.02 Å (5 O), Zn at 2.08 Å (4 O), In at 2.39 Å (6 O); H at 0.979 Å", "from_the_defect_Å": 0.98, "in_the_perfect_film": "Zn at 1.93 Å (5 O), Zn at 1.96 Å (4 O), Zn at 2.13 Å (4 O), In at 2.36 Å (6 O)", "moved_from_there_Å": 0.17, "initial-state_shift_in_r²SCAN_eV": 0.63, "of_which_the_change_from_the_perfect_film_eV": 1.13, "shift_with_the_hole_eV": {"r²SCAN": 1.15, "LAK": 1.25, "HSE06": 1.13}}, {"line": "Zn 2p of atom 58", "is": "the most changed metal within 4 Å", "neighbours": "O at 1.92, 1.96, 2.11 and 2.20 Å; nearest metal Ga at 2.78 Å", "from_the_defect_Å": 2.53, "in_the_perfect_film": "O at 1.92, 1.95, 2.02 and 2.13 Å; nearest metal Zn at 2.66 Å", "moved_from_there_Å": 0.98, "initial-state_shift_in_r²SCAN_eV": 0.31, "of_which_the_change_from_the_perfect_film_eV": 0.36, "shift_with_the_hole_eV": {"r²SCAN": 0.38, "LAK": 0.43, "HSE06": 0.39}}], "other_atoms_within_4_Å": {"columns": "the atom (and its neighbours), its distance from the defect in Å, its initial-state shift in r²SCAN, and the change in that from the perfect film, in eV", "rows": ["O 135 (Ga2Zn) 1.89 0.46 0.38", "Zn 53 (5 O) 2.44 0.14 0.17", "Zn 52 (4 O) 2.48 -0.09 0.34", "O 160 (InZn3) 2.53 0.02 0.34", "In 15 (6 O) 2.66 -0.57 -0.01", "Ga 25 (4 O) 2.93 -0.07 0.13", "O 95 (InGaZn2) 2.96 -0.15 0.07", "Zn 50 (4 O) 2.99 -0.23 0.20", "O 159 (InZn2) 3.10 -0.60 0.09", "O 154 (In2Zn) 3.11 -0.49 0.13", "O 153 (In2Zn2) 3.37 -0.06 0.04", "O 149 (InZn3) 3.50 0.24 0.14", "Ga 36 (4 O) 3.59 0.09 0.26", "Zn 49 (4 O) 3.79 0.17 0.02", "O 130 (Ga2Zn) 3.86 0.11 0.07", "O 165 (GaZn2) 3.87 -0.32 0.02", "O 73 (GaZn3) 3.97 0.46 0.12", "O 138 (InGa2Zn) 4.00 0.58 0.06"]}, "initial-state_shifts_in_r²SCAN_of_the_cell's_95_O_other_than_a_hydroxyl's": {"mean_change_from_the_perfect_film_of_the_11_within_4_Å_eV": 0.13, "greatest_eV": {"here": 0.96, "at_the_same_sites_in_the_perfect_film": 0.99}, "number_over_+0.8_eV": {"here": 1, "at_the_same_sites_in_the_perfect_film": 1}}, "rough_addition_to_the_shifts_beside_the_defect_if_it_were_alone,_with_no_background_or_free_carriers,_as_a_point_charge_in_the_film's_calculated_static_permittivity_eV": 0.2, "mean_seconds_for_one_hole_on_16_vCPUs,_with_the_last_two_starting_from_r²SCAN's_orbitals": {"the start in PBEsol": 287, "r²SCAN": 472, "LAK": 510, "HSE06": 2836}, "run_times": ["r²SCAN ground state, with core levels and field gradients, in VASP, 2 runs (168 to 169 atoms): 492 to 840 s each on 16 vCPUs (AMD EPYC, Intel Xeon).", "single points with a core hole in r²SCAN, then LAK, then HSE06, in VASP, 2 runs (169 atoms): 3,996 to 4,218 s each on 16 vCPUs (Intel Xeon).", "LAK ground state, with core levels and field gradients, in VASP (169 atoms): 1,074 s on 16 vCPUs (AMD EPYC).", "HSE06 ground state, with core levels and field gradients, in VASP (169 atoms): 3,204 s on 16 vCPUs (AMD EPYC)."]}